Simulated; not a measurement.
{"formula": "C14H13AuCl2N4O2", "space_group": "P-1", "property": "Mössbauer parameters", "of": {"nucleus": "197Au"}, "method": {"name": "r²SCAN+rVV10", "program": "dft", "known_error": "Those of linear gold(I) were 11 to 38% too small, and those of square-planar gold(III) up to 1.9 mm/s off, most of all where the measured one is near zero."}, "notes": ["Spin–orbit coupling is left out, which can move the gradients at and beside Au. In our tests it moved some heavy elements' by next to nothing, and Bi's in Bi₂Se₃ by over half.", "Where the asymmetry is near 1, the signs and Vzz's axis say little."], "caution": "The crystal's structure or ground state is in some doubt; see the notes after the results.", "structure": {"cell": {"a": 7.151, "b": 10.039, "c": 10.644, "alpha": 87.58, "beta": 82.46, "gamma": 76.61}, "sites": [["Au", "2i", 0.2169, 0.0322, 0.0539], ["C", "2i", 0.018, 0.4035, 0.243], ["C", "2i", 0.0223, 0.1536, 0.2877], ["C", "2i", 0.0727, 0.2683, 0.2063], ["C", "2i", 0.0875, 0.9043, 0.3063], ["C", "2i", 0.091, 0.5005, 0.1667], ["C", "2i", 0.2173, 0.4593, 0.0579], ["C", "2i", 0.2323, 0.3313, 0.5351], ["C", "2i", 0.2608, 0.3231, 0.0227], ["C", "2i", 0.2893, 0.8305, 0.3362], ["C", "2i", 0.3338, 0.2054, 0.4856], ["C", "2i", 0.3894, 0.4478, 0.383], ["C", "2i", 0.412, 0.5824, 0.3235], ["C", "2i", 0.4708, 0.2036, 0.3802], ["C", "2i", 0.5007, 0.6728, 0.6726], ["O", "2i", 0.0706, 0.8257, 0.6063], ["O", "2i", 0.4733, 0.4134, 0.773], ["N", "2i", 0.0974, 0.0294, 0.2357], ["N", "2i", 0.1867, 0.2322, 0.0963], ["N", "2i", 0.2585, 0.4505, 0.4857], ["N", "2i", 0.2946, 0.6929, 0.382], ["H", "2i", 0.01, 0.0689, 0.6062], ["H", "2i", 0.0768, 0.571, 0.6688], ["H", "2i", 0.0287, 0.8386, 0.2505], ["H", "2i", 0.0519, 0.6077, 0.1921], ["H", "2i", 0.1247, 0.3359, 0.6178], ["H", "2i", 0.2149, 0.6784, 0.4654], ["H", "2i", 0.2814, 0.5303, -0.003], ["H", "2i", 0.334, 0.8894, 0.4064], ["H", "2i", 0.3521, 0.288, 0.9358], ["H", "2i", 0.3053, 0.1116, 0.5296], ["H", "2i", 0.3929, 0.8233, 0.2509], ["H", "2i", 0.3974, 0.6681, 0.7557], ["H", "2i", 0.4456, 0.8918, 0.6614], ["Cl", "2i", 0.2366, 0.8059, 0.0164], ["Cl", "2i", 0.3344, 0.059, 0.8445]], "relaxed_in": "r²SCAN+rVV10", "starting_structure": "a measured one from the Crystallography Open Database"}, "values": {"sites": {"Au": {"isomer_shift_mm_per_s": null, "quadrupole_splitting_mm_per_s": -1.32, "Vzz_1e21_V_per_m2": -11.1, "asymmetry": 0.89, "Vzz_axis": "at 14° to its shortest bond (to N)"}}}, "ground_state": {"method": "r²SCAN+rVV10", "program": "dft", "energy_above_hull_meV_per_atom": 269, "magnetic_order": "none"}, "notes_on_the_results": {"notes": ["The parameters are for atoms at rest. Velocities are for the γ ray of 77.3 keV. The splitting has the sign of eQVzz, for the ground level's tabulated quadrupole moment Q of +547 mb (Stone, IAEA, INDC(NDS)-0833, 2021).", "At Au the isomer shift comes out as +1.59 mm/s.", "By Löwdin's projections in the DFT code, Au's d orbitals hold 9.15 electrons, and dxy + dx²−y² − (dxz + dyz)/2 − dz² is +0.33, with z along the axis of Vzz. These counts move charge from anions to cations, so they compare only between sites with like neighbours, and to about 0.03 electron. A positive imbalance makes Vzz more positive, but uneven p orbitals, which aren't counted, often outweigh it.", "The isomer shift is against a source in Pt, from the density at the nucleus by a straight line that is fitted to the measured shifts of 12 sites. It misses those by nearly a fifth of their range, so the shift isn't given as a value.", "The remaining notes are on the crystal's structure and ground state.", "Its volume ends 6% smaller than in the measured structure from which it began. The calculation leaves out thermal and zero-point expansion.", "In our tests on crystals of molecules, so narrow a gap in r²SCAN+rVV10 was typically 25 to 40% narrower than HSE06's."]}, "run_times": {"this_property": ["r²SCAN+rVV10 single point with electric field gradients (72 atoms, 60 k-points): 4.9 min on 4 vCPUs (Intel Xeon).", "r²SCAN+rVV10 single point (72 atoms, 60 k-points): 57 s on 16 vCPUs (Intel Xeon).", "Together these used 35 vCPU-minutes."]}}